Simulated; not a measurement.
{"formula": "CaCu3Cr2Sb2O12", "space_group": "Pn-3", "property": "band gap and magnetic moments under pressure", "method": {"name": "r²SCAN+U (U = 1 eV on Cr), from cells of slightly less and more volume with the shape and atoms relaxed, at 0 K", "program": "dft", "known_error": "In our tests of r²SCAN on nine mostly stiff crystals without moments, the gap's dE/d ln V was on average 1.0 eV from the measured one and its dE/dP 7 meV per GPa, though a soft crystal's error per GPa can be many times that, and those tests say nothing of a magnet's slopes."}, "notes": ["The slopes leave out spin–orbit coupling, which can change them.", "The remaining notes are on the crystal's structure and ground state.", "r²SCAN binds monovalent Cu in oxides too weakly against divalent Cu and the metal, by about 0.1 eV for each Cu atom in our test against measurement. So it makes Cu₂O unstable against CuO and Cu, though the real one is stable.", "r²SCAN+U can choose the wrong magnetic order, or give one to a crystal that really has none."], "caution": "Some of these results are doubtful; see the notes after them.", "structure": {"origin_choice": 2, "cell": {"a": 7.458}, "sites": [["Ca", "2a", 0.25, 0.25, 0.25], ["Cu", "6d", 0.25, 0.75, 0.75], ["Cr", "4b", 0, 0, 0], ["Sb", "4c", 0.5, 0.5, 0.5], ["O", "24h", 0.0542, 0.5737, 0.7504]], "relaxed_in": "r²SCAN+U (U = 1 eV on Cr)", "starting_structure": "a calculated one from the Open Quantum Materials Database"}, "values": {"gap_slope_with_pressure_meV_per_GPa": 2.4, "gap_slope_with_log_volume_eV": -0.51, "least_direct_gap_slope_with_log_volume_eV": -0.68, "log_moment_slope_with_log_volume": 0.29, "hydrostatic_bulk_modulus_GPa": 210}, "ground_state": {"method": "r²SCAN+U", "program": "dft", "energy_above_hull_meV_per_atom": 12, "band_gap_eV": 1.45, "band_gap_with_spin_orbit_eV": 1.44, "magnetic_order": "ferrimagnetic"}, "notes_on_the_results": {"notes": ["With 2% less and more volume (steps of 0.02 in ln V), and the shape and atoms relaxed, in the same magnetic order, the pressure changes by +4.40 and −4.01 GPa, which is a bulk modulus of 210 GPa.", "The r²SCAN+U gap changes by +9 meV when squeezed and by −11 meV when stretched, so dE/d ln V is −0.51 eV and dE/dP is 2.4 meV per GPa.", "The least direct gap changes by +13 meV when squeezed and by −15 meV when stretched, so its dE/d ln V is −0.68 eV and its dE/dP is 3.2 meV per GPa.", "The integral of the spin density's size, which is 0.45 μB per atom, changes by −0.57% when squeezed and by +0.58% when stretched, so d ln m/d ln V is 0.29. The net moment doesn't change.", "A slope of under 1 eV in the volume is within the method's error, so even its sign is unsure.", "The remaining notes are on the crystal's structure and ground state.", "The crystal has moments on Cu, which has no U, and in our tests on such compounds the gap in r²SCAN+U was typically a third of HSE06's."]}, "run_times": {"this_property": ["r²SCAN+U relaxation in a fixed cell, 3 runs (40 atoms, 5×5×5 k-mesh, spin-polarised): from 31 s (1 step) to 62 s (3 steps) on 16 vCPUs (Intel Xeon), summing to 2.2 min.", "r²SCAN+U single point with band energies, 3 runs (40 atoms, 5×5×5 k-mesh, bands at 22 k-points, spin-polarised): 46 to 67 s each on 16 vCPUs (Intel Xeon), summing to 2.7 min.", "Together these used 78 vCPU-minutes."]}}